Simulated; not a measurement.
{"formula": "C2H12FN6O3P", "space_group": "Cm", "property": "electric field gradients and quadrupole couplings", "method": {"name": "r²SCAN+rVV10", "program": "dft", "known_error": "In our tests on 74 crystals, 83 quadrupole couplings of various elements lay typically 10% from the measured ones, and within 25% four times in five, though small ones can be far off."}, "notes": ["The gradients are for atoms at rest. Vzz is the tensor's principal value of largest size. A coupling is the size of eQVzz/h, for the isotope's tabulated quadrupole moment Q (Stone, IAEA, INDC(NDS)-0833, 2021). A site's number counts its element's sites in the structure's order.", "Our tests had no ²H, and no ¹⁴N in a molecule. Where water or a CH₃, NH₃ or NH₄ group turns, a measured coupling is an average, and can be far smaller.", "The remaining notes are on the crystal's structure and ground state.", "In a crystal of molecules, the gap in r²SCAN+rVV10 was typically 35 to 45% narrower than by G₀W₀ in our tests."], "values": {"sites": {"C1": {"Vzz_1e21_V_per_m2": 2.73, "asymmetry": 0.07}, "C2": {"Vzz_1e21_V_per_m2": 2.79, "asymmetry": 0.03}, "C3": {"Vzz_1e21_V_per_m2": 2.9, "asymmetry": 0.05}, "H1": {"Vzz_1e21_V_per_m2": 3.2, "asymmetry": 0.19, "isotope": "2H", "quadrupole_coupling_size_MHz": 0.221, "highest_NQR_line_MHz": 0.177}, "H2": {"Vzz_1e21_V_per_m2": 3.06, "asymmetry": 0.21, "isotope": "2H", "quadrupole_coupling_size_MHz": 0.212, "highest_NQR_line_MHz": 0.17}, "H3": {"Vzz_1e21_V_per_m2": 3.08, "asymmetry": 0.21, "isotope": "2H", "quadrupole_coupling_size_MHz": 0.213, "highest_NQR_line_MHz": 0.171}, "H4": {"Vzz_1e21_V_per_m2": 3.04, "asymmetry": 0.2, "isotope": "2H", "quadrupole_coupling_size_MHz": 0.21, "highest_NQR_line_MHz": 0.168}, "H5": {"Vzz_1e21_V_per_m2": 3.53, "asymmetry": 0.17, "isotope": "2H", "quadrupole_coupling_size_MHz": 0.244, "highest_NQR_line_MHz": 0.193}, "H6": {"Vzz_1e21_V_per_m2": 3.55, "asymmetry": 0.18, "isotope": "2H", "quadrupole_coupling_size_MHz": 0.245, "highest_NQR_line_MHz": 0.195}, "H7": {"Vzz_1e21_V_per_m2": 3.15, "asymmetry": 0.21, "isotope": "2H", "quadrupole_coupling_size_MHz": 0.218, "highest_NQR_line_MHz": 0.174}, "H8": {"Vzz_1e21_V_per_m2": 3.1, "asymmetry": 0.21, "isotope": "2H", "quadrupole_coupling_size_MHz": 0.214, "highest_NQR_line_MHz": 0.172}, "H9": {"Vzz_1e21_V_per_m2": 3.1, "asymmetry": 0.22, "isotope": "2H", "quadrupole_coupling_size_MHz": 0.214, "highest_NQR_line_MHz": 0.172}, "H10": {"Vzz_1e21_V_per_m2": 3.02, "asymmetry": 0.21, "isotope": "2H", "quadrupole_coupling_size_MHz": 0.208, "highest_NQR_line_MHz": 0.168}, "H11": {"Vzz_1e21_V_per_m2": 3.11, "asymmetry": 0.21, "isotope": "2H", "quadrupole_coupling_size_MHz": 0.215, "highest_NQR_line_MHz": 0.173}, "H12": {"Vzz_1e21_V_per_m2": 3.26, "asymmetry": 0.18, "isotope": "2H", "quadrupole_coupling_size_MHz": 0.225, "highest_NQR_line_MHz": 0.179}, "P1": {"Vzz_1e21_V_per_m2": 7.51, "asymmetry": 0.04}, "P2": {"Vzz_1e21_V_per_m2": 7.46, "asymmetry": 0.01}, "O1": {"Vzz_1e21_V_per_m2": 7.54, "asymmetry": 0.08, "isotope": "17O", "quadrupole_coupling_size_MHz": 4.66, "highest_NQR_line_MHz": 1.4}, "O2": {"Vzz_1e21_V_per_m2": 7.58, "asymmetry": 0.1, "isotope": "17O", "quadrupole_coupling_size_MHz": 4.69, "highest_NQR_line_MHz": 1.41}, "O3": {"Vzz_1e21_V_per_m2": 7.96, "asymmetry": 0.06, "isotope": "17O", "quadrupole_coupling_size_MHz": 4.93, "highest_NQR_line_MHz": 1.48}, "O4": {"Vzz_1e21_V_per_m2": 7.87, "asymmetry": 0.14, "isotope": "17O", "quadrupole_coupling_size_MHz": 4.87, "highest_NQR_line_MHz": 1.46}, "N1": {"Vzz_1e21_V_per_m2": -8.12, "asymmetry": 0.38, "Vzz_axis": "at 89° to the line to its nearest atom, an H", "isotope": "14N", "quadrupole_coupling_size_MHz": 4.01, "highest_NQR_line_MHz": 3.39}, "N2": {"Vzz_1e21_V_per_m2": -7.7, "asymmetry": 0.45, "Vzz_axis": "at 90° to the line to its nearest atom, an H", "isotope": "14N", "quadrupole_coupling_size_MHz": 3.8, "highest_NQR_line_MHz": 3.28}, "N3": {"Vzz_1e21_V_per_m2": -7.99, "asymmetry": 0.39, "Vzz_axis": "at 88° to the line to its nearest atom, an H", "isotope": "14N", "quadrupole_coupling_size_MHz": 3.95, "highest_NQR_line_MHz": 3.35}, "N4": {"Vzz_1e21_V_per_m2": -7.74, "asymmetry": 0.42, "Vzz_axis": "at 81° to the line to its nearest atom, an H", "isotope": "14N", "quadrupole_coupling_size_MHz": 3.83, "highest_NQR_line_MHz": 3.27}, "N5": {"Vzz_1e21_V_per_m2": -8.45, "asymmetry": 0.33, "Vzz_axis": "at 84° to the line to its nearest atom, an H", "isotope": "14N", "quadrupole_coupling_size_MHz": 4.17, "highest_NQR_line_MHz": 3.47}, "N6": {"Vzz_1e21_V_per_m2": -8.42, "asymmetry": 0.34, "Vzz_axis": "at 89° to the line to its nearest atom, an H", "isotope": "14N", "quadrupole_coupling_size_MHz": 4.16, "highest_NQR_line_MHz": 3.48}, "N7": {"Vzz_1e21_V_per_m2": -7.89, "asymmetry": 0.39, "Vzz_axis": "at 88° to the line to its nearest atom, an H", "isotope": "14N", "quadrupole_coupling_size_MHz": 3.9, "highest_NQR_line_MHz": 3.31}, "F1": {"Vzz_1e21_V_per_m2": 16.3, "asymmetry": 0.0}, "F2": {"Vzz_1e21_V_per_m2": 16.5, "asymmetry": 0.01}}}, "structure": {"cell": {"a": 13.082, "b": 7.289, "c": 11.357, "beta": 119.36}, "sites": [["C", "2a", 0, 0, 0], ["C", "2a", 0.4728, 0, 0.2889], ["C", "4b", 0.4756, 0.2504, 0.64], ["H", "4b", 0.0089, 0.3422, 0.8257], ["H", "4b", 0.0131, 0.2804, 0.013], ["H", "4b", 0.1004, 0.3422, 0.2858], ["H", "4b", 0.1162, 0.1954, 0.62], ["H", "4b", 0.1345, 0.1651, 0.1344], ["H", "4b", 0.13, 0.2694, 0.8122], ["H", "4b", 0.3104, 0.2673, 0.4812], ["H", "4b", 0.3206, 0.2244, 0.6403], ["H", "4b", 0.3337, 0.1203, 0.294], ["H", "4b", 0.3502, 0.3798, 0.8525], ["H", "4b", 0.4839, 0.2796, 0.2844], ["H", "4b", 0.4819, 0.3448, 0.4746], ["P", "2a", 0.3167, 0, 0.8423], ["P", "2a", 0.7893, 0, 0.2591], ["O", "2a", 0.45, 0, 0.9165], ["O", "2a", 0.9208, 0, 0.3128], ["O", "4b", 0.2458, 0.325, 0.2924], ["O", "4b", 0.2647, 0.1755, 0.7636], ["N", "2a", 0.3714, 0, 0.2898], ["N", "2a", 0.8926, 0, 0.8938], ["N", "4b", 0.0239, 0.3422, 0.2889], ["N", "4b", 0.0277, 0.2154, 0.5667], ["N", "4b", 0.0421, 0.2779, 0.7724], ["N", "4b", 0.0534, 0.1584, 0.053], ["N", "4b", 0.3593, 0.2432, 0.5822], ["F", "2a", 0.2809, 0, 0.957], ["F", "2a", 0.7314, 0, 0.0994]], "relaxed_in": "r²SCAN+rVV10", "starting_structure": "a calculated one from the Materials Project"}, "ground_state": {"method": "r²SCAN+rVV10", "program": "dft", "energy_above_hull_meV_per_atom": 12, "magnetic_order": "none"}, "notes_on_the_results": {"notes": ["By Löwdin's projections, N1's p orbital along the axis of Vzz holds 1.69 electrons, and the two across it 1.29 each on average; N5's p orbital along the axis of Vzz holds 1.69 electrons, and the two across it 1.28 each on average; N6's p orbital along the axis of Vzz holds 1.69 electrons, and the two across it 1.29 each on average. These counts move charge from anions to cations, so they compare only between sites with like neighbours, and to about 0.03 electron. In our tests such counts followed large changes of a gradient, but not always those of about 10%."]}, "run_times": {"this_property": ["r²SCAN+rVV10 single point with electric field gradients (50 atoms, 75 k-points): 24 s on 16 vCPUs (AMD EPYC).", "r²SCAN+rVV10 single point (50 atoms, 75 k-points): 35 s on 16 vCPUs (AMD EPYC).", "Together these used 16 vCPU-minutes."]}}